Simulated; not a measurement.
{"property": "XPS core-level shifts at a defect", "host": "wurtzite ZnO", "formula": "ZnO", "space_group": "P6_3mc", "defect": "Ga on a site of Zn", "symbol": "Ga_Zn(+1)", "charge": 1, "series": ["Core-level shifts of the host's atoms around a guest on a site of Zn in wurtzite ZnO"], "method": "Every value is calculated by DFT, and not measured, in the plane-wave PAW program VASP 6.6.1. The cell has 140 sites, on a lattice from r²SCAN in our DFT code, with one mean-value k-point, a cutoff of 410 eV, a finer grid for the density than usual and the PAW files Ga_d_GW, O and Zn. The start is the lowest state of this charge in an earlier search of many sites, shapes and spins, in r²SCAN and HSE06. Its relaxation is in the meta-GGA r²SCAN, as a closed shell. That state's bonds, charges and core levels are used to choose at most three atoms, within 5.5 Å of the defect. On that structure, r²SCAN, the screened hybrid HSE06 and the GGA PBEsol give each one's binding energy as the difference of two total energies (ΔSCF), without and with a whole core hole. Its electron leaves the cell, the valence electrons relax, and the atoms and the other core electrons are held. The hole has no spin, and there is no spin–orbit coupling. Such an energy holds a constant of the PAW file, so only its shift is given, from a reference in the same supercell. Our own code aligns each cell with the perfect one by its far atoms' core levels, and takes out the potential of a charged defect's images, as Kumagai and Oba's point charges (Phys. Rev. B 89, 195205) in the crystal's calculated static permittivity. Bader charges are from critic2, with the smooth valence density summed in the whole density's basins, so they can differ from all-electron ones. The warm-ups start from neutral atoms' density, which in a charged cell draws a harmless warning from VASP's mixer (BRMIX).", "definitions": "A positive shift is to a higher binding energy. It's that between two peaks of one sample, with one Fermi level, in the limit of few defects. A defect that moves the Fermi level also moves all the peaks together, which isn't counted. A charged defect's own potential is counted, with no screening by free carriers or by a nearby defect of the other sign. The initial-state part is from the Kohn–Sham core level in the ground state, and the screening part is the rest, which is negative where the electrons screen the hole better than at the reference. The final state is the one that an SCF with a closed shell reached, and there are no satellites, widths or intensities. Few atoms lie beside a dilute defect, so a shift doesn't show that its peak could be seen. A small v is a vacancy.", "lab_check": "This method missed its lab check, whose mark was a mean miss of 25%. On 36 shifts of a host's atom with one or two known bonds changed, r²SCAN's mean miss was 0.63 eV, or 56% of the measured shifts' mean size (59% in HSE06 and 52% in PBEsol). Of the 34 that were measured at 0.3 eV or more, it gave 33 the right sign and 1 almost no shift, but it gave the smaller shift of Si–H in silicon the wrong sign. All are lines of O, C, Si, Ge or As, so no metal's line was checked, and none was measured at a lone defect in a bulk crystal. They are of the same bond at a surface, at an interface or in a film, where its strain, screening and charge differ. Our shift was too large in 13 of the 14 where our defect was charged (mostly O–H), and too small in 15 of the 22 where it was neutral. On 6 shifts between two forms of a guest, mostly in heavily doped or implanted samples, r²SCAN's mean miss was 2.55 eV (89%), with every sign right. Most of that miss is from two shifts in SiO₂ between forms of opposite charge, which it made about 2.5 times too large.", "known_error": "In our tests in r²SCAN, a cell about twice as large moved 35 shifts at 16 charged defects by a mean 0.02 eV (1.5% of their mean size) and at most 0.08, and 12 shifts at 6 neutral ones by a mean 0.04 eV (6%) and at most 0.15, at a deep defect in silicon. A cutoff of 600 eV with harder PAW files for the light elements moved 20 shifts by a mean 0.01 eV (0.7%). Like atoms' core levels in the perfect cells differ by up to 0.04 eV, and mostly by under 0.01, so a shift of under 0.1 eV means little. Searching 61 defects again, with three times the random moves, found a lower state at 7 of their 183 stable charges (4%).", "notes": ["Ga's own line isn't given, as this defect is the reference for Ga's other forms in this crystal."], "lines": [{"line": "O 1s", "atom": "O2", "which": "the O whose bonds the defect changes most, or one of several such, which is on or near a site of its own, 1.9 Å from the nearest part of the defect", "neighbours_in_r²SCAN": "1 Ga at 1.87 Å and 3 Zn at 2.03 to 2.04 Å", "Bader_charge_in_r²SCAN_e": -1.29, "against": "the line of O in the perfect crystal", "shift_eV": {"r²SCAN": 1.03, "HSE06": 1.09, "PBEsol": 0.96}, "agreement_between_methods": "The three methods agree on the sign. They span 0.13 eV, or 13% of their mean size.", "parts_in_r²SCAN_eV": {"initial_state": 1.0, "screening": 0.03}, "alignment_and_images_included_in_r²SCAN_eV": 0.4, "reference_sites_in_r²SCAN": [{"neighbours": "4 Zn at 1.97 to 1.98 Å", "Bader_charge_e": -1.27}]}, {"line": "Zn 2p", "atom": "Zn17", "which": "of the Zn at and around the defect, the one with the largest initial-state shift, which is on or near a site of its own, 3.3 Å from the nearest part of the defect", "neighbours_in_r²SCAN": "4 O at 1.95 to 2.03 Å", "Bader_charge_in_r²SCAN_e": 1.28, "against": "the line of Zn in the perfect crystal", "shift_eV": {"r²SCAN": 0.54, "HSE06": 0.56, "PBEsol": 0.51}, "agreement_between_methods": "The three methods agree on the sign. They span 0.05 eV, or 9% of their mean size.", "parts_in_r²SCAN_eV": {"initial_state": 0.54, "screening": 0.0}, "alignment_and_images_included_in_r²SCAN_eV": 0.39, "reference_sites_in_r²SCAN": [{"neighbours": "4 O at 1.97 to 1.98 Å", "Bader_charge_e": 1.27}]}], "structure_in_r²SCAN": {"shape": "One Ga lies on a 4-fold site of Zn, with 4 O at 1.87 to 1.88 Å.", "largest_force_eV_per_Å": 0.02, "triplet_above_the_closed_shell_at_this_structure_and_k_point_eV": 2.03, "nearest_and_most_shifted_atoms": {"columns": "atom, x, y and z (Å from the defect's middle), Bader charge (e), and initial-state shift (eV; O 1s and Zn 2p) from its own site in the perfect crystal, or for one of the defect's own atoms from its reference", "rows": ["Ga1 0.000 0.000 0.000 +1.86 –", "O2 1.535 -0.885 -0.591 -1.29 +1.00", "O3 -1.536 -0.885 -0.591 -1.29 +1.00", "O4 0.000 1.772 -0.594 -1.29 +1.00", "O5 0.000 0.000 1.876 -1.29 +0.99", "O6 0.000 0.000 -3.214 -1.27 +0.45", "Zn7 1.636 -0.943 2.619 +1.28 +0.53", "Zn8 0.000 1.887 2.620 +1.28 +0.53", "Zn9 -1.636 -0.943 2.619 +1.28 +0.53", "Zn10 1.624 -0.934 -2.632 +1.28 +0.53", "Zn11 -1.624 -0.934 -2.632 +1.28 +0.53", "Zn12 0.000 1.873 -2.634 +1.28 +0.53", "Zn13 1.637 2.812 0.008 +1.28 +0.53", "Zn14 -1.637 2.812 0.008 +1.28 +0.53", "Zn15 -1.618 -2.824 0.010 +1.28 +0.53", "Zn16 1.618 -2.824 0.010 +1.28 +0.53", "Zn17 3.256 0.011 0.013 +1.28 +0.54", "Zn18 -3.256 0.011 0.012 +1.28 +0.54"]}, "primitive_cell_Å": ["3.2354 0.0000 0.0000", "-1.6177 2.8020 0.0000", "0.0000 0.0000 5.2115"], "supercell_matrix": [[2, 4, -1], [1, -3, -1], [-4, -3, -1]], "nearest_image_Å": 12.4}, "run_times": ["r²SCAN relaxation in VASP, with core levels and a triplet's single point (140 atoms): 757 s on 16 vCPUs (Intel Xeon).", "r²SCAN relaxation of the perfect cell in VASP, with core levels (140 atoms): 606 s on 16 vCPUs (AMD EPYC).", "r²SCAN single point in VASP, and its Bader charges in critic2, 2 runs (140 atoms): 355 to 525 s each on 16 vCPUs (AMD EPYC).", "r²SCAN single points without a core hole and with each, in VASP, from a semilocal warm-up, 3 runs (140 atoms): 648 to 909 s each on 16 vCPUs (AMD EPYC).", "HSE06 single point without a core hole, in VASP, from a semilocal warm-up, 2 runs (140 atoms): 999 to 1,516 s each on 16 vCPUs (AMD EPYC, Intel Xeon).", "HSE06 single point with a core hole, in VASP, from a semilocal warm-up, 4 runs (140 atoms): 1,038 to 1,996 s each on 16 vCPUs (AMD EPYC, Intel Xeon).", "PBEsol single points without a core hole and with each, in VASP, from a semilocal warm-up, 3 runs (140 atoms): 377 to 560 s each on 16 vCPUs (AMD EPYC).", "PBEsol single point without a core hole, in VASP, from a semilocal warm-up (140 atoms): 241 s on 16 vCPUs (AMD EPYC)."]}